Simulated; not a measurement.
{"formula": "Ti7Bi2", "space_group": "P-62m", "property": "plasma frequency and Fermi velocity", "method": {"name": "r²SCAN", "program": "The DFT code and BoltzTraP2 26.3.1", "known_error": "In our tests on 28 metals, its plasma frequencies missed the measured ones by 13% in the median and were mostly too high, most of all in the magnets Fe and FeSn, at 1.7 and 2.6 times the measured."}, "notes": ["BoltzTraP2 interpolated the bands from 210 irreducible k-points. The sums over the Fermi surface are at 300 K, without spin–orbit coupling. The plasma frequency is Drude's, unscreened. All electrons are taken to have one mean free path λ, which isn't calculated. Correlations that make electrons heavier are left out.", "These are the figures of the magnetic order that is given, and can change much with that order."], "caution": "The crystal's structure or ground state is in some doubt; see the notes after the results.", "values": {"plasma_frequency_eV": 1.54, "rms_fermi_velocity_1e5_m_per_s": 1.47, "resistivity_times_mean_free_path_1e-16_ohm_m2": 33.0, "lowest_plasma_frequency_eV": 1.42, "highest_plasma_frequency_eV": 1.75, "resistivity_times_mean_free_path_along_best_axis_1e-16_ohm_m2": 27.0, "resistivity_times_mean_free_path_along_worst_axis_1e-16_ohm_m2": 37.1, "spin_polarisation_of_current_percent": 11}, "structure": {"cell": {"a": 7.382, "c": 3.693}, "sites": [["Ti", "1a", 0, 0, 0], ["Ti", "3f", 0.384, 0, 0], ["Ti", "3g", 0.7621, 0, 0.5], ["Bi", "2d", "1/3", "2/3", 0.5]], "relaxed_in": "r²SCAN", "starting_structure": "a calculated one from the Open Quantum Materials Database"}, "ground_state": {"method": "r²SCAN", "program": "dft", "energy_above_hull_meV_per_atom": 90, "magnetic_order": "ferrimagnetic", "kind_of_order_is_decided_in_this_method": false}, "notes_on_the_results": {"notes": ["The plasma frequency is 1.42 eV in the ab plane and 1.75 along c, with a root mean square of 1.54.", "The resistivity times λ is 37.1 × 10⁻¹⁶ Ω m² in the ab plane and 27.0 along c, with a harmonic mean of 33.0.", "The mean plasma frequency is 1.03 eV for the spin of the positive moments and 1.15 eV for the spin of the negative moments, which add in squares. In these sums the two spins have 0.44 and 0.37 states per eV and atom, with root-mean-square velocities of 1.34 and 1.62 × 10⁵ m/s. With one relaxation time, the current's spin polarisation is 11%, in favour of the spin of the negative moments.", "The remaining notes are on the crystal's structure and ground state.", "DFT often gives a metal weak moments that the real one lacks, so this one's may not be real.", "In its magnetic order, a distortion shifts atoms by up to 0.02 Å, which is averaged out in the structure that is given."]}, "run_times": {"this_property": ["r²SCAN single point with band energies, 3 runs (9 atoms, 540 k-points, spin-polarised): from 30 s (bands at 80 k-points) to 55 s (bands at 320 k-points) on 16 vCPUs (AMD EPYC), summing to 2.2 min.", "BoltzTraP2, band interpolation and Boltzmann transport, 2 runs (9 atoms): 6 s (12 bands, 80 irreducible k-points) and 7 s (11 bands, 210 irreducible k-points) on 4 vCPUs (AMD EPYC).", "Together these used 37 vCPU-minutes."]}}